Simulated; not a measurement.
{"step": "MoO2(acac)2* → MoO2(CH3C(O)CC(CH3)O)(acac)* + H*", "covered_by": "H*, 16 in the cell, or 9.1 a nm²", "abbreviations": {"acac": "acetylacetonate, C5H7O2"}, "face": "Mo(110)", "about": "Part of a network of reactions for the thermal atomic layer deposition of Mo on itself. The slab was cut from the crystal at rev-vdW-DF2's lattice (a = 3.149 Å), and is 6.7 Å thick, with its lowest 50% of atoms held. In rev-vdW-DF2's tests of this slab with Cl, CO and an adatom, a finer k-mesh than the energies' moved an energy of adsorption by up to 0.03 eV (1.5%), a wider cell (where the site was the same) by 0.02 eV (0.8%), and more held layers by 0.02 eV (0.9%), where the percentages are of those energies' mean size. ", "method": "Plane-wave PAW DFT in our DFT code. rev-vdW-DF2 made the structures and vibrations, from starts that learned potentials proposed, and r²SCAN+rVV10, optB88-vdW and RPBE are single points on those structures. optB88-vdW is close kin to rev-vdW-DF2, so their agreement shows little. RPBE has no dispersion, so it binds large fragments too weakly, to the slab and to each other. A star marks what is adsorbed. Energies are electronic, with no zero-point energy unless they say so. PET-MAD ran with D3 dispersion. The slab is Mo100, with its lowest 50 atoms held, in a cell of 1.75 nm² by 25 Å, with a dipole correction. Its k-mesh is 2×2 shifted for structures and 3×3 for energies, which are extrapolated from a Gaussian smearing of 0.2 eV. Each energy had a search for lower electronic states. rev-vdW-DF2's also tested for a magnet, and the other methods have spin only where it found one. In a bond or a structure the slab's atoms are marked (s) and the layer's (l), and z is from the slab's highest atom under the layer alone. Atoms count as bonded within 1.22 times the sum of their covalent radii plus 0.1 Å, and hollows of different stacking aren't told apart. Wavenumbers are with the slab held still, so by the reduced mass the stretch of a bond to one of its atoms is too low, by up to about half where that atom is much the lighter. The layer is held still too, so the stretch of a heavy atom's bond to one of its light atoms can be several times too low. The layer's copies are spectators, and whatever the equation names is added to them. Every structure has that same count, which stay whole on the slab but are arranged anew, and its energy is taken against the layer alone, as its own search arranged it, which needn't be the lowest way. What is added can squeeze the spectators into the rest of a small cell, which can cost more than on a wide face at this coverage. Only a metal atom that is added, bare or in a complex, may bond to spectators, and not if one of its ligands is their like. Any other bond to one counts as another species, and so as another step. Whether such a layer would form, or last at a process's temperature, isn't tested here. Each reactant and product is at its lowest found, in a cell of its own with the whole layer. But MoO2(acac)2* was sought by landing the free molecule, so a lower form may lie behind a barrier. A path may pass through such a form, and the values still count from the given one.", "the_layer_alone_in_rev-vdW-DF2": {"copies_by_their_bonds": {"H to 3 Mo": 16}}, "search": "The learned potential PET-MAD began 18 scans and 40 guesses with the bonds half made, tried tops in 64 further arrangements of the spectators, and refined the lowest. DFT tried 3 of its lowest paths, and a lower one may exist. Moves between sites, of the spectators too, are taken to be faster than the step.", "known_errors": ["Against 15 barriers of small molecules on Ru, Rh, Ir and NiAl, derived from measurements (three are those of functionals that match molecular beams, one of them RPBE), the mean absolute error was 0.41 eV (46% of the mean size) in rev-vdW-DF2, 0.50 (55%) in r²SCAN+rVV10, 0.35 (39%) in optB88-vdW and 0.16 (18%) in RPBE. On average rev-vdW-DF2 put the 7 from the gas 0.56 eV (77%) too low, the 5 splittings on the surface 0.29 eV (31%) too low and the 3 recombinations 0.28 eV (22%) too high. In rev-vdW-DF2, 29 differences between them of over 0.2 eV (0.87 on average) were 58% off, and 86% had the right sign. So rev-vdW-DF2 missed our pass mark (0.2 eV and 25%, with differences under 50% off and 85% right in sign). RPBE met it. Trends between faces are barely tested. No measured case had a halogen, a precursor or a large ligand, or was on Mo or a silicide.", "In all 26 whole reactions that were checked against tabulated enthalpies (of metal halides, carbonyls and RuO₄), all four methods put the way from the gaseous precursor to the film too far uphill, by a mean 1.6 to 1.9 eV a molecule (47% to 57% of the mean size). Their spread doesn't show this error, and how it's shared among the steps is unknown.", "That check is of clean faces. Among spectators only two values were checked, water's binding among O on Ru and CO's barrier to burning among O on Rh (with 0.44 of a layer, against the measured 0.5), and the mean absolute error was 0.18 eV (20% of the mean size) in rev-vdW-DF2, 0.33 (37%) in r²SCAN+rVV10, 0.18 (21%) in optB88-vdW and 0.27 (30%) in RPBE. These are too few for a pass.", "A lower arrangement may exist. A fragment that is no step's reactant has seldom had such a start.", "Of 161 random states and tops on covered faces, a search twice as long from another seed found one lower by over 0.1 eV for 29 (18%), by 1.12 eV at most, and only a higher one for 25. It found one for 1 of the 2 that had none.", "In 14 random cases with no spin in the narrower cells, VASP's r²SCAN+rVV10 gave the saddles' heights over their two ends within 0.008 eV of this program's on average (1.0% of their mean size), and 0.04 eV at worst."], "outcome": "The top is a saddle that was converged on DFT's forces, with a negative curvature along its mode. DFT relaxations from its two sides gave the structures before and after it. Those could stop at 0.05 eV/Å, so either may be a shelf and no true minimum.", "top_above_the_reactants_eV": {"covered": {"rev-vdW-DF2": 0.56, "r²SCAN+rVV10": 0.59, "optB88-vdW": 0.71, "RPBE": 0.68, "range": "0.15 eV, 24% of their mean size (0.15 eV without RPBE)"}, "clean": {"r²SCAN+rVV10": 0.68, "optB88-vdW": 0.68, "RPBE": 0.7}}, "top_above_the_free_molecule_eV": {"covered": {"rev-vdW-DF2": -5.04, "r²SCAN+rVV10": -5.65, "optB88-vdW": -4.88, "RPBE": -1.54, "range": "4.11 eV, 96% of their mean size (0.77 eV without RPBE)", "signs": "agree"}, "clean": {"rev-vdW-DF2": -5.41, "r²SCAN+rVV10": -5.99, "optB88-vdW": -5.27, "RPBE": -2.04}}, "rise_of_the_top_from_the_clean_face_eV": {"rev-vdW-DF2": 0.36, "r²SCAN+rVV10": 0.34, "optB88-vdW": 0.39, "RPBE": 0.5, "range": "0.16 eV, 40% of their mean size (0.05 eV without RPBE)", "signs": "agree"}, "entrance": "PET-MAD pressed the molecule through the layer onto the slab and lifted it off in several ways, and DFT relaxed only the highest point of the lowest one or two, with the height of its centre held and springs that keep its bonds from stretching far, which can raise it. A point whose layer then moved by over 0.8 Å is passed over, so the easiest way in may be lower. It lay 3.2 Å from the slab, and at -0.81 eV against the free molecule in rev-vdW-DF2. So no clear barrier over the gas was seen, but the potential may hide one further in. In rev-vdW-DF2 it takes 0.5 eV/Å to hold it there, so it's on a steep slope, and the top lies elsewhere.", "rates": {"about": "By transition-state theory, at kT/h over the highest in free energy of the top and the two sides, with no tunnelling, diffusion or count of equivalent paths. Where two fragments meet, a constant is per site, and is to be multiplied by both coverages. The adsorbate's atoms vibrate harmonically on a rigid slab, with imaginary modes and those under 50 cm⁻¹ raised to that, which understates the entropy of what is loosely bound. They leave out the layer's own vibrations and the entropy of its arrangements. The products apart have no energy here, so no rise to them is counted.", "°C": [200, 300, 400], "forward": {"rev-vdW-DF2_zero_point_change_to_the_top_eV": -0.19, "rev-vdW-DF2_prefactor_over_the_top_at_300_°C_per_s": "3.9e+12", "log10_rate_constant_per_s": {"rev-vdW-DF2": [8.7, 9.4, 9.9], "r²SCAN+rVV10": [8.3, 9.1, 9.7], "optB88-vdW": [7.0, 8.0, 8.8], "RPBE": [7.4, 8.3, 9.0], "range": [1.7, 1.4, 1.1], "range_without_RPBE": [1.7, 1.4, 1.1]}}, "from_the_gas": {"about": "Of an ideal gas that is trapped at every collision, and then either leaves or takes this step, on 15 sites a nm². It assumes a free way to where the path begins, which may be a ready hole in the layer, so the real chance may be orders of magnitude lower.", "collisions_per_site_and_s_at_10_Pa": [4500.0, 4100.0, 3700.0], "log10_chance_per_collision_if_the_way_in_is_free": {"rev-vdW-DF2": [0.0, 0.0, 0.0], "r²SCAN+rVV10": [0.0, 0.0, 0.0], "optB88-vdW": [0.0, 0.0, 0.0], "RPBE": [0.0, 0.0, 0.0], "range": [0.0, 0.0, 0.0], "range_without_RPBE": [0.0, 0.0, 0.0]}}}, "in_rev-vdW-DF2": {"apart": {"MoO2(acac)2*": "Mo to 4 Mo; C to 1 Mo (×2); O to 1 Mo; O to 3 Mo (×2)", "H*": "H to 3 Mo"}, "along_the_path": {"before": {"eV_against_the_top_on_the_structures_mesh": -0.65, "parting_C8–H9_Å": 1.13, "bonded": "Mo to 4 Mo; C to 2 Mo; H to 1 Mo; C to 1 Mo; O to 1 Mo; O to 3 Mo (×2)"}, "top": {"eV_against_the_top_on_the_structures_mesh": 0.0, "parting_C8–H9_Å": 1.57, "bonded": "Mo to 4 Mo; C to 3 Mo; H to 2 Mo; C to 1 Mo; O to 1 Mo; O to 3 Mo (×2)"}, "after": {"eV_against_the_top_on_the_structures_mesh": -0.72, "parting_C8–H9_Å": 2.46, "bonded": "Mo to 4 Mo; C to 2 Mo; H to 3 Mo; C to 1 Mo; O to 1 Mo; O to 3 Mo (×2)"}}, "at_the_top": {"bonds_to_the_slab_Å": {"Mo1–Mo(s)": [2.6, 2.97, 2.99, 3.22], "C8–Mo(s)": [2.24, 2.37, 2.4], "H9–Mo(s)": [1.92, 2.11], "C10–Mo(s)": [2.18], "O15–Mo(s)": [2.05], "O30–Mo(s)": [2.06, 2.11, 2.16], "O31–Mo(s)": [2.08, 2.09, 2.1]}, "own_bonds_Å": {"C2–C6": 1.5, "Mo1–O7": 2.09, "C6–O7": 1.3, "C6–C8": 1.45, "C8–C10": 1.54, "C10–C11": 1.51, "Mo1–O15": 2.1, "C10–O15": 1.41, "C16–C20": 1.5, "Mo1–O21": 2.05, "C20–O21": 1.29, "C20–C22": 1.4, "C22–C24": 1.4, "C24–C25": 1.5, "Mo1–O29": 2.07, "C24–O29": 1.29, "Mo1–O30": 2.23, "Mo1–O31": 2.07}, "bader_charge_e": -2.73, "bader_charges_e": {"Mo1": 1.72, "C2": 0.02, "C6": 0.7, "O7": -1.09, "C8": -0.52, "C10": 0.27, "C11": 0.03, "O15": -1.06, "C16": 0.02, "C20": 0.73, "O21": -1.12, "C22": -0.04, "C24": 0.74, "C25": 0.02, "O29": -1.11, "O30": -1.1, "O31": -1.09}, "work_function_eV": {"the_layer_alone": 4.84, "with_it": 4.04}, "wavenumbers_cm-1": "1112i 39 49 57 82 89 96 102 115 131 154 161 166 173 184 191 221 227 238 251 265 277 291 306 324 350 376 381 404 424 440 455 473 486 486 525 531 536 552 570 584 639 656 663 733 773 835 889 901 932 935 979 988 1001 1007 1013 1017 1023 1061 1102 1176 1240 1269 1296 1335 1339 1344 1345 1346 1358 1395 1413 1415 1416 1420 1423 1429 1432 1514 1519 2913 2914 2937 2940 2981 2984 3000 3001 3016 3017 3052 3052 3115", "to_the_nearest_spectators_Å": ["C10–H(l) 2.62", "O31–H(l) 2.75", "H5–H(l) 2.92"], "structure_Å": "Mo1 0.00 0.00 2.18; C2 3.67 -1.89 3.35; H3 3.93 -1.54 4.36; H4 3.15 -2.86 3.46; H5 4.59 -2.03 2.77; C6 2.78 -0.86 2.72; O7 1.63 -0.68 3.30; C8 3.18 0.05 1.68; H9 4.68 0.43 1.42; C10 2.72 1.49 2.00; C11 3.29 2.12 3.25; H12 2.88 1.62 4.15; H13 4.39 2.06 3.27; H14 3.00 3.18 3.29; O15 1.32 1.63 1.99; C16 -2.37 2.66 4.65; H17 -1.54 3.20 5.13; H18 -3.20 2.55 5.36; H19 -2.70 3.27 3.80; C20 -1.88 1.34 4.13; O21 -0.78 1.41 3.46; C22 -2.59 0.16 4.37; H23 -3.50 0.23 4.97; C24 -2.15 -1.12 4.00; C25 -2.90 -2.35 4.42; H26 -3.29 -2.85 3.53; H27 -3.73 -2.11 5.10; H28 -2.21 -3.05 4.91; O29 -1.10 -1.35 3.29; O30 -2.04 0.11 1.30; O31 0.44 -1.79 1.25; Mo(s) 0.93 1.78 -0.01; Mo(s) 1.93 -0.91 0.08; Mo(s) -1.71 1.73 0.07; Mo(s) -0.83 -0.87 -0.12; Mo(s) 3.68 1.70 0.06; Mo(s) 4.63 -0.83 -0.02; Mo(s) -3.51 -0.83 0.02; Mo(s) 0.11 -3.44 -0.01; H(l) 4.16 3.41 0.96; H(l) 1.40 -4.37 1.05; H(l) 4.13 -4.35 1.05"}}, "doubts": ["Some of these results are doubtful; see the notes after them."], "notes_on_the_results": {"doubts": ["In rev-vdW-DF2 1 of 4 starts of MoO2(acac)2* on the clean face didn't stay as they were. The lowest of those became MoO(acac)2* + O*, 0.04 eV below the given state, which may be short-lived."]}, "run_times": ["a search for a fragment's layers with the learned potential PET-MAD (142 atoms): 2,122 s on 16 vCPUs (AMD EPYC).", "anneals by molecular dynamics, and relaxations with a learned potential, and not DFT (116 atoms): 119 s on one shared H100.", "relaxations with a learned potential, and not DFT (116 atoms): 2 s on one shared H100.", "rev-vdW-DF2 relaxation of a slab in our DFT code, 4 runs (116 atoms): 77 to 88 s each on 16 vCPUs (AMD EPYC).", "rev-vdW-DF2 single point on a slab in our DFT code, with a search for lower electronic states, 3 runs (116 to 147 atoms): 43 to 596 s each on 16 vCPUs (AMD EPYC).", "a search for a fragment's poses with the learned potential PET-MAD (131 atoms): 2,301 s on 16 vCPUs (AMD EPYC).", "a search for a step's saddles with the learned potential PET-MAD, 2 runs (131 to 147 atoms): 603 to 1,957 s each on 16 vCPUs (AMD EPYC).", "a search for a fragment's poses among spectators with the learned potential PET-MAD (147 atoms): 2,275 s on 16 vCPUs (Intel Xeon).", "rev-vdW-DF2 search for a saddle and its ends in our DFT code, with the learned potential PET-MAD choosing the steps (147 atoms): 1,588 s on 16 vCPUs (AMD EPYC).", "a run of our DFT code that needed more memory (116 atoms): 374 s on 16 vCPUs (AMD EPYC).", "rev-vdW-DF2 single point on a slab in our DFT code, with a search for lower electronic states (116 atoms): 253 s on 32 vCPUs (AMD EPYC).", "r²SCAN+rVV10 single point on a slab in our DFT code, with a search for lower electronic states, 2 runs (116 to 147 atoms): 295 to 743 s each on 16 vCPUs (AMD EPYC, Intel Xeon).", "optB88-vdW single point on a slab in our DFT code, with a search for lower electronic states, 2 runs (116 to 147 atoms): 85 to 254 s each on 16 vCPUs (AMD EPYC, Intel Xeon).", "RPBE single point on a slab in our DFT code, with a search for lower electronic states, 2 runs (116 to 147 atoms): 61 to 198 s each on 16 vCPUs (AMD EPYC, Intel Xeon).", "rev-vdW-DF2 force constants of an adsorbate by finite differences in our DFT code, 6 runs (147 atoms): 1,199 to 2,375 s each on 16 vCPUs (AMD EPYC, Intel Xeon)."]}